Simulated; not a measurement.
{"formula": "SrSbTeO6", "space_group": "P-31c", "property": "effective masses", "method": {"name": "r²SCAN without spin–orbit coupling or phonons, as the bare bands' conductivity masses, averaged over each edge's carriers at 300 K", "program": "The DFT code and BoltzTraP2 26.3.1", "known_error": "We have no test on magnets or on bands as narrow as its holes', whose masses depend strongly on the functional, and whose real carriers often hop as small polarons."}, "notes": ["A carrier's mass is the harmonic mean over directions.", "The distance to the next band is the least at one k-point, among the states within 0.1 eV of the edge.", "The masses are averaged over magnetic domains.", "The moments are held in their order, which a real crystal may have lost at 300 K. Another order, even of nearly the same energy, can halve or double a heavy mass.", "Values are capped at 50 mₑ. A heavier mass is only rough, and the interpolation's noise can make it far too light.", "The remaining notes are on the crystal's structure and ground state.", "r²SCAN can choose the wrong magnetic order, or give one to a crystal that really has none.", "By the formula's charges, its Sb or Te has a partly filled s shell, so in the real crystal those ions may split into two valences, and have no moments. In our tests the lowest forms of BaBiO₃, SrBiO₃ and BiO₂ had two Bi sites and no moments."], "caution": "Some of these results are doubtful; see the notes after them.", "values": {"electron_mass_mₑ": 1.2, "electron_masses_by_direction_mₑ": {"in the ab plane": 0.88, "along c": 5.2}, "electron_density_of_states_mass_mₑ": 1.4, "effective_density_of_conduction_states_at_300_K_per_cm3": 4e+19, "distance_to_the_next_conduction_band_of_its_spin_eV": 0.0, "hole_mass_mₑ": 5.1, "hole_masses_by_direction_mₑ": {"in the ab plane": 3.4, "along c": "over 50"}, "hole_density_of_states_mass_mₑ": 11, "effective_density_of_valence_states_at_300_K_per_cm3": 8.6e+20, "distance_to_the_next_valence_band_of_its_spin_eV": 0.0}, "structure": {"cell": {"a": 5.406, "c": 10.715}, "sites": [["Sr", "2b", 0, 0, 0], ["Sb", "2c", "1/3", "2/3", 0.25], ["Te", "2d", "2/3", "1/3", 0.25], ["O", "12i", 0.0085, 0.3806, 0.1459]], "relaxed_in": "r²SCAN", "starting_structure": "a calculated one from the Alexandria database"}, "ground_state": {"method": "r²SCAN", "program": "dft", "energy_above_hull_meV_per_atom": 128, "magnetic_order": "antiferromagnetic"}, "notes_on_the_results": {"notes": ["Holes: 3.40 mₑ in the ab plane and 260 along c, with a harmonic mean of 5.07. Their density-of-states mass, with all bands and valleys, is 10.5 mₑ. Two bands of one spin meet at the edge, to within 5 meV.", "The gap of these bands, 0.19 eV, is well under HSE06's, 0.90, so their edges may be other states than the real ones, or have other shapes.", "The magnetic cell is twice as large as the crystal's primitive cell. That folds the bands, so the next band can be the same one, brought from another wavevector.", "The remaining notes are on the crystal's structure and ground state.", "The ground state's band edges weren't searched for again with spin–orbit coupling, so its gap with that may be too wide.", "In r²SCAN, a gap as narrow as this crystal's is often half the real one, or less."]}, "run_times": {"this_property": ["r²SCAN single point with band energies, 7 runs (36 atoms, 192 k-points, spin-polarised): from 59 s (bands at 1 k-point) to 5.0 min (bands at 320 k-points) on 16 vCPUs (AMD EPYC), summing to 20 min.", "BoltzTraP2, band interpolation and Boltzmann transport (36 atoms, 8 bands, 526 irreducible k-points): 11 s on 4 vCPUs (Intel Xeon).", "Together these used 5.4 vCPU-hours."]}}